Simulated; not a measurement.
{"formula": "Mg2GeO4", "space_group": "Pnma", "property": "point defect", "of": {"defect": "interstitial Ge"}, "method": {"name": "r²SCAN supercell at one k-point, searched from several starting structures in PBEsol, corrected for its size, and set against HSE06's band edges", "program": "VASP 6.6.1, with our DFT code for the band edges and the permittivity, and pydefect 0.10.1 for the correction", "known_error": "This sort of defect wasn't checked systematically, but donors' levels deeper than 0.1 eV were 0.4 eV from measured ones on average, and anion vacancies' 0.6 eV; formation energies were 0.5 eV off for Schottky and Frenkel pairs, nearly all in halides, and a like calculation of neutral oxygen vacancies was 0.8 eV off."}, "notes": ["Charges from +4 to 0 were calculated, in a supercell of 112 atoms whose images lie 11.5 Å apart. There, at one mean-value k-point, away from Γ, VASP relaxed 19 defect structures with PBEsol, and then, with r²SCAN, the best at each charge that the defect held. A relaxation stops, often at its first step in the second functional, once it is predicted to gain under 4 meV more in the first or 8 meV in the second, and that gain is counted. One that runs out of steps may have up to 50 meV left. The size correction (after Kumagai and Oba) uses a static permittivity of 7.4 to 7.7 by axis.", "The remaining notes are on the crystal's structure and ground state.", "A real form can lie above another if it is made at high pressure or temperature. DFT can also misrank two forms, as r²SCAN puts rutile above anatase, and hcp Co above bcc.", "The gap in r²SCAN is typically 20 to 30% too narrow, by our tests."], "caution": "Some of these results are doubtful; see the notes after them.", "values": {"host_band_gap_eV": 5.47, "stable_charges": null, "transition_levels": [{"charges": "+4/+3", "above_valence_band_eV": null, "below_conduction_band_eV": null}, {"charges": "+3/+2", "above_valence_band_eV": 1.93, "below_conduction_band_eV": 3.55}, {"charges": "+2/0", "above_valence_band_eV": 4.21, "below_conduction_band_eV": 1.26}], "formation_energy_with_fermi_level_at_valence_band_top_eV": {"+4": null, "+3": -4.19, "+2": -2.27, "+1": 2.07, "0": 6.15}, "formation_energy_with_fermi_level_in_mid_gap_eV": 3.2, "growth_for_these_energies": {"favours_the_defect": "most", "chemical_potentials_from_elements_at_0_K_eV": {"Ge": 0.0}, "in_equilibrium_with": ["elemental Ge"]}, "opposite_growth": {"chemical_potentials_from_elements_at_0_K_eV": {"Ge": -3.46}, "in_equilibrium_with": ["O₂ gas at 1000 K and 1 bar", "solid Mg₁₄Ge₅O₂₄ from the Materials Project"], "adds_to_formation_energy_eV": 3.46}, "unpaired_electrons": {"+4": 0, "+3": 1, "+2": 0, "0": 0}, "capture_of_a_carrier": {"charge_before": 3, "captures": "electron", "zero_phonon_line_eV": 3.55, "relaxation_energy_eV": 1.31, "mean_phonon_energy_meV": 61, "huang_rhys_factor": 21.5, "classical_barrier_to_nonradiative_capture_eV": 0.95, "emission_peak_if_radiative_eV": 2.23, "emission_width_at_300_K_eV": 0.73}}, "structure": {"cell": {"a": 10.292, "b": 6.023, "c": 4.913}, "sites": [["Mg", "4a", 0, 0, 0], ["Mg", "4c", 0.2243, 0.25, 0.4928], ["Ge", "4c", 0.4053, 0.25, 0.9356], ["O", "4c", 0.06, 0.25, 0.7292], ["O", "4c", 0.4082, 0.25, 0.2883], ["O", "8d", 0.1647, 0.521, 0.2661]], "relaxed_in": "r²SCAN", "starting_structure": "a calculated one from the Materials Project"}, "ground_state": {"method": "r²SCAN", "program": "our DFT code", "energy_above_hull_meV_per_atom": 18, "magnetic_order": "none"}, "notes_on_the_results": {"notes": ["Aligned by the mean electrostatic potential, HSE06's valence-band top lies 0.85 eV below r²SCAN's, and its conduction-band bottom 0.27 eV above r²SCAN's, whose gap is 4.35 eV with the supercell's settings. Unless it is said below, a deep level stays put while those edges move, so its depth changes by that edge's shift.", "The level (+2/0) takes more than one electron at once (negative U), and there the charge +1 lies 0.13 eV higher.", "At a charge of +2, it has 4 O at 1.96 to 2.11 Å, and one Mg atom has moved 1.4 Å away from it. At a charge of +3, with one unpaired electron and 76% of the atoms' spin on one Ge and two O, it has 4 O at 1.87 to 1.92 Å, and one Mg atom has moved 1.5 Å away from it. At a charge of +4, it has 6 O at 1.90 to 2.02 Å, and 2 O atoms have moved 0.8 Å towards it. At a charge of 0, it has 3 O at 2.04 to 2.25 Å and 1 Ge at 2.35 Å.", "At a charge of +3 the defect can capture an electron from the conduction-band bottom, which frees 3.55 eV. The atoms then move, by 2.0 amu^½ Å in mass-weighted distance, and give 1.31 eV to phonons, so the emission peaks at 2.23 eV. Of that relaxation, 0.37 eV is the correction for the cell's size, mostly for the ions' polarisation beyond it. The motion and its forces are only those within the cell. By the forces that set off that motion, the phonons' mean energy is 61 meV, and so the Huang–Rhys factor is 22. That makes the band 0.67 eV wide at half its height in the cold, and 0.73 eV at 300 K. The two states' parabolas cross 0.95 eV up, which is the classical barrier to capture without light. Any error in HSE06's gap passes into these energies. Stiff modes rule the phonons' mean energy, so the Huang–Rhys factor is a lower bound. In our tests in GaN, this method's emission peaks were 0.15 to 0.9 eV too low.", "No run was made at a negative charge, since the search stops where PBEsol shows no level of the defect's own for more electrons, so such a state isn't ruled out.", "A separate search, for the crystal's doping limits, found this defect lower, with a formation energy at the valence-band top of −5.92 eV at a charge of +4. So which charges are stable isn't settled, nor is any level or energy that this undercuts.", "These numbers aren't settled, and are only for information. The charges that came out stable are +4, +3, +2 and 0. With the Fermi level at the valence-band top, the formation energy came out at −5.54 eV at a charge of +4. Counted from the valence-band top, the runs put the level (+4/+3) at 1.34 eV.", "O₂ is taken as no richer than at 1000 K and 1 bar, and all else is at 0 K. With the Fermi level less than 1.40 eV above the valence-band top its energy is below zero, so it would form until it had pushed the Fermi level back.", "The size correction reaches 4.0 eV, so the energy at a charge of +4 and +3 is less sure. Each charge's spin was chosen in PBEsol, at a k-point that splits degenerate levels, so a higher one may be the true one. Only its likeliest places were calculated, so a lower one may have been missed. Only the nearest neighbours are listed, so longer bonds may be left out. HSE06 often makes so wide a gap too narrow, by a few tenths of an eV or, in the widest, by over 2 eV, so levels may lie further from one edge or both than is given, and one just inside the true gap may be missed. The edges' error also passes into the formation energies of charged states, and of those with a shallow or localised carrier.", "The remaining notes are on the crystal's structure and ground state.", "The crystal lies 18 meV per atom above another structure of this formula, a measured one (COD 9010486) in space group Fd-3m."]}, "run_times": {"this_property": ["Our DFT code, r²SCAN single point (28 atoms, 36 k-points): 12 s on 4 vCPUs (AMD EPYC).", "Our DFT code, HSE06 single point (28 atoms, 16 k-points): 42 s on 16 vCPUs (AMD EPYC).", "Our DFT code, r²SCAN single point with band energies (28 atoms, 64 k-points, bands at 4 k-points): 22 s on 4 vCPUs (AMD EPYC).", "Our DFT code, r²SCAN DFPT Γ-point phonons, permittivity and Born charges with their ground state (28 atoms, 36 k-points, further k-points of its own for the field's response): 74 s on 16 vCPUs (AMD EPYC).", "pydefect, finite-size charge corrections, 20 runs: 2 to 3 s each on 4 vCPUs, summing to 46 s.", "Its runs, timed or not, include those on the perfect crystal, and any on an element, but not those behind its hull of competing phases."]}}